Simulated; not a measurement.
{"formula": "Zn4Ni5Te3O18", "space_group": "C2/c", "property": "electric field gradients and quadrupole couplings", "method": {"name": "r²SCAN+U (U = 2.4 eV on Ni)", "program": "our DFT code", "known_error": "In our tests on 74 crystals, none a known magnet or with a U, 83 quadrupole couplings lay typically 10% from the measured ones, but small ones can be far off, and in four salts with nearly degenerate d orbitals Fe's Mössbauer splittings were mostly 1.6 to 3 times too large."}, "notes": ["The gradients are for atoms at rest. Vzz is the tensor's principal value of largest size. A coupling is the size of eQVzz/h, for the isotope's tabulated quadrupole moment Q (Stone, IAEA, INDC(NDS)-0833, 2021). A site's number counts its element's sites in the structure's order.", "Spin–orbit coupling is left out, which can move the gradients at and beside Te. In our tests it moved some heavy elements' by next to nothing, and Bi's in Bi₂Se₃ by over half.", "The gradients are those of the magnetic state, whose order, uneven filling of the orbitals or slight distortion can give a site a gradient or an asymmetry that the structure's symmetry forbids. Where it makes a site's atoms differ, the largest is given. An NQR line leaves out the hyperfine field of that order, which would split it.", "The remaining notes are on the crystal's structure and ground state.", "In our tests on oxides of divalent Mn or Ni, the gap in r²SCAN with a U was mostly too narrow, by up to 1.8 eV.", "r²SCAN+U can choose the wrong magnetic order, or give one to a crystal that really has none."], "caution": "Some of these results are doubtful; see the notes after them.", "structure": {"cell": {"a": 14.633, "b": 8.781, "c": 10.264, "beta": 94.91}, "sites": [["Zn", "8f", 0.0191, 0.3444, 0.0446], ["Zn", "8f", 0.2002, 0.1441, 0.9246], ["Ni", "4e", 0, 0.821, 0.25], ["Ni", "8f", 0.1494, 0.1552, 0.2676], ["Ni", "8f", 0.1657, 0.3093, 0.5488], ["Te", "4a", 0, 0, 0], ["Te", "8f", 0.1619, 0.4974, 0.798], ["O", "8f", 0.0717, 0.0054, 0.6642], ["O", "8f", 0.0702, 0.1684, 0.9345], ["O", "8f", 0.0776, 0.1611, 0.437], ["O", "8f", 0.0876, 0.4917, 0.4464], ["O", "8f", 0.0938, 0.3474, 0.2045], ["O", "8f", 0.0951, 0.3388, 0.7058], ["O", "8f", 0.2282, 0.3307, 0.3795], ["O", "8f", 0.2472, 0.35, 0.8868], ["O", "8f", 0.246, 0.479, 0.6585]], "relaxed_in": "r²SCAN+U (U = 2.4 eV on Ni)", "starting_structure": "a calculated one from the Materials Project"}, "values": {"sites": {"Zn1": {"Vzz_1e21_V_per_m2": -1.7, "asymmetry": 0.97, "isotope": "67Zn", "quadrupole_coupling_size_MHz": 5.01, "highest_NQR_line_MHz": 1.33}, "Zn2": {"Vzz_1e21_V_per_m2": -5.42, "asymmetry": 0.64, "Vzz_axis": "at 18° to its shortest bond (to O)", "isotope": "67Zn", "quadrupole_coupling_size_MHz": 16.0, "highest_NQR_line_MHz": 4.49}, "Ni1": {"Vzz_1e21_V_per_m2": 1.37, "asymmetry": 0.17, "isotope": "61Ni", "quadrupole_coupling_size_MHz": 5.36, "highest_NQR_line_MHz": 2.69}, "Ni2": {"Vzz_1e21_V_per_m2": -5.57, "asymmetry": 0.85, "isotope": "61Ni", "quadrupole_coupling_size_MHz": 21.8, "highest_NQR_line_MHz": 12.2}, "Ni3": {"Vzz_1e21_V_per_m2": -5.28, "asymmetry": 0.14, "isotope": "61Ni", "quadrupole_coupling_size_MHz": 20.7, "highest_NQR_line_MHz": 10.4}, "Te1": {"Vzz_1e21_V_per_m2": -11.6, "asymmetry": 0.68}, "Te2": {"Vzz_1e21_V_per_m2": 6.28, "asymmetry": 0.63}, "O1": {"Vzz_1e21_V_per_m2": 12.8, "asymmetry": 0.78, "isotope": "17O", "quadrupole_coupling_size_MHz": 7.94, "highest_NQR_line_MHz": 2.18}, "O2": {"Vzz_1e21_V_per_m2": 6.76, "asymmetry": 0.51, "isotope": "17O", "quadrupole_coupling_size_MHz": 4.19, "highest_NQR_line_MHz": 1.2}, "O3": {"Vzz_1e21_V_per_m2": 9.5, "asymmetry": 0.58, "isotope": "17O", "quadrupole_coupling_size_MHz": 5.88, "highest_NQR_line_MHz": 1.67}, "O4": {"Vzz_1e21_V_per_m2": 10.9, "asymmetry": 0.39, "isotope": "17O", "quadrupole_coupling_size_MHz": 6.73, "highest_NQR_line_MHz": 1.96}, "O5": {"Vzz_1e21_V_per_m2": 11.8, "asymmetry": 0.63, "isotope": "17O", "quadrupole_coupling_size_MHz": 7.29, "highest_NQR_line_MHz": 2.05}, "O6": {"Vzz_1e21_V_per_m2": 12.8, "asymmetry": 0.6, "isotope": "17O", "quadrupole_coupling_size_MHz": 7.9, "highest_NQR_line_MHz": 2.23}, "O7": {"Vzz_1e21_V_per_m2": 11.3, "asymmetry": 0.2, "isotope": "17O", "quadrupole_coupling_size_MHz": 7.01, "highest_NQR_line_MHz": 2.09}, "O8": {"Vzz_1e21_V_per_m2": 9.8, "asymmetry": 0.05, "isotope": "17O", "quadrupole_coupling_size_MHz": 6.07, "highest_NQR_line_MHz": 1.82}, "O9": {"Vzz_1e21_V_per_m2": 8.45, "asymmetry": 0.33, "isotope": "17O", "quadrupole_coupling_size_MHz": 5.23, "highest_NQR_line_MHz": 1.54}}}, "ground_state": {"method": "r²SCAN+U", "program": "our DFT code", "energy_above_hull_meV_per_atom": 6, "magnetic_order": "antiferromagnetic", "kind_of_order_is_decided_in_this_method": false}, "notes_on_the_results": {"notes": ["The gradient at Ni1, Ni2 and Ni3 is less sure than the known error says. In our repeats of gradients over 0.3 × 10²¹ V/m² that passed our other checks, our DFT code's and VASP's sizes differed by over a quarter at 17 of 48 sites of Ni and 12 of 44 of Ir, against 4% of all others.", "Where the asymmetry is near 1, Vzz's sign and axis say little.", "The remaining notes are on the crystal's structure and ground state.", "The magnetic order is undecided, since the lowest states are too close to rank with confidence.", "The gap depends on the order: in r²SCAN+U and on the same k-points, another state, with a net moment of 2.0 μB per formula unit, has a gap that is 0.06 eV narrower."]}, "run_times": {"this_property": ["Our DFT code, r²SCAN+U single point with electric field gradients (60 atoms, 72 k-points, spin-polarised): 26 min on 16 vCPUs (Intel Xeon)."]}}